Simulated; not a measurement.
{"formula": "SiC", "crystal": "4H-SiC", "space_group": "P6_3mc", "property": "how much a point defect lowers the lattice thermal conductivity", "of": {"defect": "Ti on C's site", "site": "2b (0.3333, 0.6667, 0.4381)", "charge": 1, "unpaired_electrons": 1, "guest's_distance_from_that_site_in_r²SCAN_Å": 1.47, "masses_amu": {"Ti": 47.9, "C": 12.0}, "1e20_per_cm3_as_percent_of_the_atoms": 0.1}, "series": ["Defects on C's site in 4H-SiC, at a charge of +1, as scatterers of heat", "Ti on C's site in 4H-SiC, at each charge, as a scatterer of heat", "Ti on C's site in different crystals, at a charge of +1, as a scatterer of heat"], "method": {"programs": "VASP 6.6.1 for the forces, phono3py 4.13 for three-phonon scattering and the Boltzmann equation, FourPhonon 1.3 for four-phonon scattering, and our own scripts for the sum over the three lowest branches, isotope scattering (by Tamura's formula), relaxations, force constants and T-matrix", "steps": ["The defect's spin and starting structure were taken from a separate search of ours in VASP, among several structures. By that search's energies in r²SCAN, set against HSE06's band edges, this is its stable charge for Fermi levels from 1.64 to 2.61 eV above the valence-band top, in a gap of 3.14 eV.", "It was relaxed in r²SCAN in supercells of 72 and 256 sites, and from r²SCAN's structure in HSE06 and in PBEsol in 72, each at that method's own lattice constants, in a uniform background charge, with its spin held. Since one k-point can distort a defect in the small supercell, r²SCAN relaxed it there with 3 symmetric ones, and the force that one alone then leaves was taken out of the other two methods' relaxations. Its distances and stretching constants are given for the large supercell in r²SCAN, and for the small one in the other two. ", "In each of those, force constants were calculated for the guest and its first neighbours, and for any far-moved or spin-bearing atoms and their neighbours, by moves of ±0.02 Å, with symmetry used for equivalent atoms. In r²SCAN's small supercell that was done for the nearest 21 atoms, out to about the second neighbours, and every method takes the outer ones' part from there. HSE06 and PBEsol take the change from the small supercell to the large one from r²SCAN. Further out, to about 8 Å, the change in the force constants comes from the defect's strain and the pure crystal's third-order constants.", "Each phonon's rate of scattering is the T-matrix's, which holds to all orders for one defect in an endless crystal (after Mingo and others, 2010). It's averaged over the defect's orientations, multiplied by the concentration, and added to the phonon's other rates. A rate that is given for a frequency is a weighted mean over the phonons within about 12% of it, each scaled to it as the fourth power (or within about 20% and as the square, for the pure crystal's). So near a sharp resonance it can be far from the rate at that very frequency. Mass and bonds interfere, so their separate parts don't add up to the whole. A resonance here is a frequency at which one scattering channel's phase shift rises through an odd multiple of π/2, where that channel scatters as strongly as it can. It may be sharp or very broad, and is counted only if the shift goes on by at least 0.1π before it falls back. The shifts are found with the crystal's spectrum smoothed over about 0.2% of its highest frequency, so a resonance that needs a sharper feature of that spectrum, such as a flat band's edge, isn't counted. In 200 tests on coarser grids of frequencies and wavevectors, 96% gave the same result within 3%. In the others the lowest resonance moved by up to 60%, or was found on only one grid.", "The pure crystal was relaxed in each method, at 0 K and with no thermal expansion. HSE06's was relaxed in r²SCAN with the hybrid's change in the forces and stress added, as found in a supercell of 72 atoms.", "Its harmonic force constants come from moving each atom by ±0.02 Å, in r²SCAN in a supercell of 256 atoms. HSE06's and PBEsol's are those, plus the method's own difference from r²SCAN in 72 atoms. Each supercell has one k-point, away from Γ, and a cutoff of 420 eV. The dipoles' long-range part has VASP's Born charges in PBEsol, and the electronic permittivity in r²SCAN from our DFT code. It's multiplied by 1.02 in HSE06 and 0.92 in PBEsol, as fitted to their distant force constants.", "Its third- and fourth-order constants were fitted to the forces in small, randomly shaken supercells, in r²SCAN and in PBEsol. HSE06 has no fit of its own. It takes r²SCAN's, with the third order multiplied by 1.03, the ratio of the two methods' cubic forces in one shaken supercell.", "The conductivity is the lattice's alone, with three-phonon, four-phonon and natural isotope scattering, and is a mean over directions unless one is named. Relaxation times were summed over a mesh of 3,703 wavevectors, except in the three lowest branches, which our own script summed over 6,000 distinct ones that crowd towards Γ. There the three- and four-phonon rates are interpolated, with the three-phonon ones near Γ calculated on meshes two and four times as fine. For longer waves than were calculated, both are taken to fall as the square of the frequency. What the full solution of the Boltzmann equation adds to the relaxation times' result was taken from a mesh of 1,125 wavevectors, and the tunnelling between branches was added."], "known_error": "This method missed our pass mark against measurements at 300 K. For 11 impurities that give few free carriers, r²SCAN's added thermal resistivity is typically off by a factor of 1.6, either way, where the mark was 1.5. The worst three are off by 2.5 to 3, and the conductivity itself typically by 22%. Of 21 pairs of their samples that differ clearly, 15 are in the right order. A twelfth impurity gave no result. It's much worse for dopants that give free carriers. For five in Si, 3C-SiC and GaN, the measured added resistivity is typically four times r²SCAN's, and can be far more, probably because the carriers' own scattering is left out. So these values aren't those of a crystal with that many free carriers. The change in the force constants is cut off beyond the nearest atoms, in every method alike. Against r²SCAN's own forces for a frozen sound wave, on ten dopants, that put the bonds' part of the scattering off by about 10% in the middle of the acoustic band, and by a typical factor of 1.5 (2.7 at worst) at the lowest frequencies tested, either way. Against published calculations of 12 defects, r²SCAN's added resistivity is within 40% for nine. For three shallow dopants it's about two to four times smaller than theirs, which we haven't explained."}, "results": {"r²SCAN": {"mean_conductivity_at_300_K_without_free_carriers_W_per_m_K": {"pure": 412, "1e17 per cm³": 410, "1e18 per cm³": 393, "1e19 per cm³": 302, "1e20 per cm³": 148, "1e21 per cm³": 53.2}, "defects_per_cm3_that_lower_it_by": {"a tenth": 2.5e+18, "half": 4e+19}, "with_1e20_defects_per_cm3": {"fall_at_300_K_percent": 64, "added_thermal_resistivity_at_300_K_m_K_per_kW": 4.3, "conductivity_at_300_K_with_part_of_the_scattering_W_per_m_K": {"the change of mass alone": 251, "the change of the bonds alone": 168}, "other_conductivities_W_per_m_K": {"across c, at 300 K": {"pure": 438, "with_defects": 151}, "along c, at 300 K": {"pure": 360, "with_defects": 144}, "at 200 K": {"pure": 898, "with_defects": 249}, "at 400 K": {"pure": 260, "with_defects": 110}, "at 600 K": {"pure": 150, "with_defects": 76.6}, "with boundaries that limit free paths to 20 nm, at 300 K": {"pure": 32.1, "with_defects": 20.8}, "with boundaries that limit free paths to 100 nm, at 300 K": {"pure": 93.8, "with_defects": 38.8}, "with boundaries that limit free paths to 1000 nm, at 300 K": {"pure": 233, "with_defects": 67.6}}, "below_which_half_of_the_heat_is_carried_by_relaxation_times_at_300_K": {"frequency_THz": {"pure": 5.1}, "free_path_nm": {"pure": 700}}, "mean_scattering_rates_of_phonons_at_300_K_per_ns": {"2 THz": {"by_the_defects": 0.6, "by_their_mass_alone": 0.12, "by_their_bonds_alone": 0.44, "in_the_pure_crystal": 1.9}, "3 THz": {"by_the_defects": 3.9, "by_their_mass_alone": 0.72, "by_their_bonds_alone": 2.6, "in_the_pure_crystal": 6.6}, "4 THz": {"by_the_defects": 23, "by_their_mass_alone": 2.8, "by_their_bonds_alone": 11, "in_the_pure_crystal": 6.6}, "6 THz": {"by_the_defects": 130, "by_their_mass_alone": 28, "by_their_bonds_alone": 150, "in_the_pure_crystal": 22}, "8 THz": {"by_the_defects": 240, "by_their_mass_alone": 110, "by_their_bonds_alone": 190, "in_the_pure_crystal": 30}, "12 THz": {"by_the_defects": 190, "by_their_mass_alone": 40, "by_their_bonds_alone": 180, "in_the_pure_crystal": 100}}}, "lowest_resonance": {"frequency_THz": 5.1}, "the_guest's_neighbours": [{"to": "1 Si", "distance_Å": 2.19, "stretching_constant_eV_per_Å2": 17.0}, {"to": "2 C", "distance_Å": 2.19, "stretching_constant_eV_per_Å2": 7.3}, {"to": "2 Si", "distance_Å": 2.3, "stretching_constant_eV_per_Å2": 12.5}, {"to": "2 C", "distance_Å": 2.45, "stretching_constant_eV_per_Å2": 1.9}, {"to": "2 Si", "distance_Å": 2.48, "stretching_constant_eV_per_Å2": 6.7}, {"to": "1 Si", "distance_Å": 3.1, "stretching_constant_eV_per_Å2": -1.0}], "C's_neighbours_in_the_pure_crystal": [{"to": "3 Si", "distance_Å": 1.88, "stretching_constant_eV_per_Å2": 10.3}, {"to": "1 Si", "distance_Å": 1.89, "stretching_constant_eV_per_Å2": 9.6}], "principal_stiffnesses_against_moving_that_atom_alone_eV_per_Å2": {"Ti": [19.9, 29.9, 30.1], "C in the pure crystal": [25.0, 25.5, 25.5]}}, "HSE06": {"mean_conductivity_at_300_K_without_free_carriers_W_per_m_K": {"pure": 454, "1e17 per cm³": 451, "1e18 per cm³": 432, "1e19 per cm³": 327, "1e20 per cm³": 159, "1e21 per cm³": 57.0}, "defects_per_cm3_that_lower_it_by": {"a tenth": 2.3e+18, "half": 3.7e+19}, "with_1e20_defects_per_cm3": {"fall_at_300_K_percent": 65, "added_thermal_resistivity_at_300_K_m_K_per_kW": 4.1, "conductivity_at_300_K_with_part_of_the_scattering_W_per_m_K": {"the change of mass alone": 269, "the change of the bonds alone": 181}, "other_conductivities_W_per_m_K": {"across c, at 300 K": {"pure": 482, "with_defects": 161}, "along c, at 300 K": {"pure": 396, "with_defects": 155}, "at 200 K": {"pure": 973, "with_defects": 263}, "at 400 K": {"pure": 287, "with_defects": 118}, "at 600 K": {"pure": 165, "with_defects": 82.4}, "with boundaries that limit free paths to 20 nm, at 300 K": {"pure": 33.0, "with_defects": 21.4}, "with boundaries that limit free paths to 100 nm, at 300 K": {"pure": 98.2, "with_defects": 40.2}, "with boundaries that limit free paths to 1000 nm, at 300 K": {"pure": 251, "with_defects": 71.0}}, "below_which_half_of_the_heat_is_carried_by_relaxation_times_at_300_K": {"frequency_THz": {"pure": 5.1}, "free_path_nm": {"pure": 820}}, "mean_scattering_rates_of_phonons_at_300_K_per_ns": {"2 THz": {"by_the_defects": 0.55, "by_their_mass_alone": 0.12, "by_their_bonds_alone": 0.4, "in_the_pure_crystal": 1.8}, "3 THz": {"by_the_defects": 3.6, "by_their_mass_alone": 0.72, "by_their_bonds_alone": 2.4, "in_the_pure_crystal": 6.0}, "4 THz": {"by_the_defects": 20, "by_their_mass_alone": 2.8, "by_their_bonds_alone": 9.9, "in_the_pure_crystal": 5.9}, "6 THz": {"by_the_defects": 130, "by_their_mass_alone": 29, "by_their_bonds_alone": 140, "in_the_pure_crystal": 20}, "8 THz": {"by_the_defects": 230, "by_their_mass_alone": 100, "by_their_bonds_alone": 190, "in_the_pure_crystal": 30}, "12 THz": {"by_the_defects": 190, "by_their_mass_alone": 39, "by_their_bonds_alone": 180, "in_the_pure_crystal": 91}}}, "lowest_resonance": {"frequency_THz": 5.2}, "the_guest's_neighbours": [{"to": "1 Si", "distance_Å": 2.18}, {"to": "2 C", "distance_Å": 2.19}, {"to": "2 Si", "distance_Å": 2.29}, {"to": "2 C", "distance_Å": 2.42}, {"to": "2 Si", "distance_Å": 2.46}, {"to": "1 Si", "distance_Å": 3.09}], "C's_neighbours_in_the_pure_crystal": [{"to": "3 Si", "distance_Å": 1.88, "stretching_constant_eV_per_Å2": 10.8}, {"to": "1 Si", "distance_Å": 1.89, "stretching_constant_eV_per_Å2": 10.1}], "principal_stiffnesses_against_moving_that_atom_alone_eV_per_Å2": {"Ti": [20.5, 30.7, 30.9], "C in the pure crystal": [25.8, 26.3, 26.3]}}, "PBEsol": {"mean_conductivity_at_300_K_without_free_carriers_W_per_m_K": {"pure": 415, "1e17 per cm³": 412, "1e18 per cm³": 391, "1e19 per cm³": 291, "1e20 per cm³": 139, "1e21 per cm³": 49.3}, "defects_per_cm3_that_lower_it_by": {"a tenth": 2e+18, "half": 3.3e+19}, "with_1e20_defects_per_cm3": {"fall_at_300_K_percent": 67, "added_thermal_resistivity_at_300_K_m_K_per_kW": 4.8, "conductivity_at_300_K_with_part_of_the_scattering_W_per_m_K": {"the change of mass alone": 249, "the change of the bonds alone": 156}, "other_conductivities_W_per_m_K": {"across c, at 300 K": {"pure": 440, "with_defects": 140}, "along c, at 300 K": {"pure": 363, "with_defects": 135}, "at 200 K": {"pure": 888, "with_defects": 226}, "at 400 K": {"pure": 262, "with_defects": 103}, "at 600 K": {"pure": 151, "with_defects": 72.9}, "with boundaries that limit free paths to 20 nm, at 300 K": {"pure": 31.6, "with_defects": 20.4}, "with boundaries that limit free paths to 100 nm, at 300 K": {"pure": 92.0, "with_defects": 37.6}, "with boundaries that limit free paths to 1000 nm, at 300 K": {"pure": 230, "with_defects": 64.0}}, "below_which_half_of_the_heat_is_carried_by_relaxation_times_at_300_K": {"frequency_THz": {"pure": 4.9}, "free_path_nm": {"pure": 850}}, "mean_scattering_rates_of_phonons_at_300_K_per_ns": {"2 THz": {"by_the_defects": 0.77, "by_their_mass_alone": 0.14, "by_their_bonds_alone": 0.58, "in_the_pure_crystal": 2.2}, "3 THz": {"by_the_defects": 5.4, "by_their_mass_alone": 0.85, "by_their_bonds_alone": 3.5, "in_the_pure_crystal": 6.0}, "4 THz": {"by_the_defects": 46, "by_their_mass_alone": 3.4, "by_their_bonds_alone": 17, "in_the_pure_crystal": 5.8}, "6 THz": {"by_the_defects": 140, "by_their_mass_alone": 40, "by_their_bonds_alone": 150, "in_the_pure_crystal": 23}, "8 THz": {"by_the_defects": 210, "by_their_mass_alone": 86, "by_their_bonds_alone": 190, "in_the_pure_crystal": 35}, "12 THz": {"by_the_defects": 200, "by_their_mass_alone": 40, "by_their_bonds_alone": 180, "in_the_pure_crystal": 100}}}, "lowest_resonance": {"frequency_THz": 4.7}, "the_guest's_neighbours": [{"to": "2 C", "distance_Å": 2.18, "stretching_constant_eV_per_Å2": 7.2}, {"to": "1 Si", "distance_Å": 2.2, "stretching_constant_eV_per_Å2": 15.8}, {"to": "2 Si", "distance_Å": 2.3, "stretching_constant_eV_per_Å2": 11.9}, {"to": "2 C", "distance_Å": 2.42, "stretching_constant_eV_per_Å2": 2.0}, {"to": "2 Si", "distance_Å": 2.45, "stretching_constant_eV_per_Å2": 7.2}, {"to": "1 Si", "distance_Å": 3.14, "stretching_constant_eV_per_Å2": -1.3}], "C's_neighbours_in_the_pure_crystal": [{"to": "3 Si", "distance_Å": 1.88, "stretching_constant_eV_per_Å2": 10.4}, {"to": "1 Si", "distance_Å": 1.9, "stretching_constant_eV_per_Å2": 9.7}], "principal_stiffnesses_against_moving_that_atom_alone_eV_per_Å2": {"Ti": [19.0, 28.7, 28.8], "C in the pure crystal": [23.9, 24.5, 24.5]}}}, "agreement": "At 300 K, 1e20 of these defects per cm³ lower the mean conductivity by 64% in r²SCAN, 65% in HSE06 and 67% in PBEsol. So the methods agree closely on the added resistivity, whose largest value is 1.18 times the smallest. Beside that of the C that it replaces, the guest's mean stiffness is 5% higher in r²SCAN, 5% higher in HSE06 and 5% higher in PBEsol. In every method the change of the bonds alone scatters more than that of mass. The lowest resonance is at 5.1 THz in r²SCAN, 5.2 THz in HSE06 and 4.7 THz in PBEsol.", "structure": {"host": {"cell_in_Å": {"r²SCAN": {"a": 3.076, "c": 10.071}, "HSE06": {"a": 3.069, "c": 10.048}, "PBEsol": {"a": 3.079, "c": 10.08}}, "sites_in_r²SCAN": [["Si", "2a", 0.0, 0.0, 0.0], ["Si", "2b", 0.3333, 0.6667, 0.25], ["C", "2a", 0.0, 0.0, 0.1874], ["C", "2b", 0.3333, 0.6667, 0.4381]], "starting_structure": "a calculated one from the Alexandria database"}, "the_guest's_place_in_r²SCAN_as_fractions_of_the_cell": [0.845, 0.423, 0.372], "nearby_atoms_in_r²SCAN_in_Å_from_the_guest_with_x_along_a_and_y_in_the_plane_of_a_and_b": [["Ti", 0.0, 0.0, 0.0], ["Si", 1.36, 0.79, -1.53], ["C", -1.98, 0.67, 0.67], ["C", -0.41, -2.05, 0.67], ["Si", 1.24, -1.27, 1.46], ["Si", -0.48, 1.71, 1.46], ["C", 1.16, -1.11, -1.85], ["C", -0.38, 1.56, -1.85], ["Si", -2.01, 0.7, -1.28], ["Si", -0.4, -2.09, -1.28], ["Si", -1.98, -1.14, 1.35], ["C", -1.92, -1.11, -1.84], ["Si", 2.48, 1.43, 1.18]]}, "notes": {"on all the methods": ["These values are for this defect alone, spread at random, with no clusters or precipitates. The higher concentrations may be far more than the crystal can dissolve.", "A charged defect comes with free carriers or with other defects that balance its charge, and their own scattering is left out, as is any heat that carriers conduct. For a shallow dopant, the free carriers can scatter more than the dopant does.", "The charge's pull on the ions is included only within the supercell. In 16 tests in r²SCAN, carrying it on to 11 Å by Coulomb's law typically raised the added resistivity by about 10% (from −4 to +21%), so it's probably a little low here, unless other charges screen that pull. The rates at the lowest frequencies typically rose by half, and at most nearly threefold, while some others fell. In 56 more tests it moved the lowest resonance by over 10% in about a tenth, and at most by a factor of two.", "Scattering by the defect's spin, or by its hopping between equivalent distortions, is left out.", "In r²SCAN the guest has moved 1.5 Å off the site of the C that it replaces, so it isn't a plain substitution, and is more like an interstitial beside a vacancy.", "Spin–orbit coupling is left out.", "In r²SCAN, the added resistivity at 1e20 per cm³ changes by 3.4% without the finest mesh of wavevectors, by relaxation times, and by 1.8% if the second neighbours' own force constants come from the strain alone.", "In the small supercell, one k-point leaves a force of up to 0.15 eV/Å in r²SCAN on the structure that was relaxed with several. So the defect feels its periodic images strongly there, and the other methods' differences from r²SCAN are less sure.", "The pure crystal's own force constants and scattering rates were calculated once beforehand, in 392 core-hours, which the runs below leave out.", "VASP prints its BRMIX warning once in a charged cell's first, rough run, since that starts from neutral atoms' density. That one is harmless."]}, "run_times": ["r²SCAN relaxation in VASP, 3 runs (72 to 256 atoms): 611 to 2,218 s each on 32 vCPUs (AMD EPYC).", "r²SCAN relaxation in VASP (72 atoms): 103 s on 16 vCPUs (AMD EPYC).", "r²SCAN force constants in VASP, 3 runs (72 atoms): 1,699 to 2,028 s each on 16 vCPUs (AMD EPYC).", "the change in the force constants, and the supercell's stability, 4 runs: 1 to 3 s each on 4 vCPUs (AMD EPYC, Intel Xeon).", "r²SCAN force constants in VASP, 7 runs (256 atoms): 3,728 to 7,647 s each on 32 vCPUs (AMD EPYC).", "the T-matrix, and the Boltzmann equation in phono3py, 3 runs: 346 to 388 s each on 16 vCPUs (AMD EPYC).", "the scattering's phase shifts, for any resonances, 3 runs: 84 to 126 s each on 16 vCPUs (AMD EPYC).", "HSE06 relaxation in VASP (72 atoms): 542 s on 16 vCPUs (Intel Xeon).", "HSE06 single point, with the orbitals' phases, in VASP (72 atoms): 277 s on 16 vCPUs (AMD EPYC).", "HSE06 force constants in VASP, 4 runs (72 atoms): 929 to 1,947 s each on 16 vCPUs (AMD EPYC, Intel Xeon).", "PBEsol relaxation in VASP (72 atoms): 158 s on 16 vCPUs (AMD EPYC).", "PBEsol force constants in VASP (72 atoms): 1,565 s on 16 vCPUs (AMD EPYC)."]}